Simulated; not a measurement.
{"formula": "TaC", "space_group": "Fm-3m", "property": "phonon-limited electrical resistivity", "method": {"name": "Harmonic phonons and their coupling to the electrons by linear response in PBEsol, with spin–orbit coupling, and then the Boltzmann equation, whose result our own script scales to the converged plasma energy", "program": "dft", "known_error": "In our tests on 16 heavy metals it gave 0.6 to 1.3 times the measured resistivities, and typically 0.85 times."}, "notes": ["The mesh of phonons stands for a supercell 16 Å wide. The electrons' smearing of 0.4 eV, with which the phonons were calculated, can hide a weak charge-density wave.", "The wire is a square one, whose walls scatter every electron diffusely.", "In our tests on 19 superconductors, which were without spin–orbit coupling, λ in PBEsol missed the value inferred from experiment by a factor of 1.4 on average.", "It's in PBEsol since the DFT code's linear response in r²SCAN doesn't take spin–orbit coupling."], "caution": "Some of these results are doubtful; see the notes after them.", "values": {"resistivity_300K_microohm_cm": 15, "resistivity_rise_300K_percent_per_K": 0.4, "resistivity_77K_microohm_cm": 2.3, "resistivity_of_8nm_wire_along_best_of_three_axes_300K_microohm_cm": 20, "current_weighted_mean_free_path_300K_nm": 4.6, "drude_lifetime_300K_fs": 4.7, "electronic_thermal_conductivity_by_wiedemann_franz_300K_W_per_m_K": 48, "plasma_energy_eV": 8.3, "root_mean_square_fermi_speed_1e6_m_per_s": 0.96, "states_of_both_spins_at_fermi_level_per_eV_per_atom": 0.31, "electron_phonon_coupling_lambda": 0.77, "transport_electron_phonon_coupling": 1.02, "phonon_energy_below_which_half_of_the_transport_coupling_lies_meV": 16}, "measured": ["The measured resistivity is 25 μΩ cm, at an unstated temperature, on a bulk sample (quoted by Magnuson et al., arXiv:2112.14099, 2021).", "A measured resistivity includes scattering by defects, and in a magnet by spins.", "Measured: electron–phonon coupling constant 0.65 (rock salt, powder, by McMillan's formula, specific heat and Tc with McMillan formula).", "Measured: electron–phonon coupling constant 0.62.", "Measured: plasma energy 7.9 eV (fit to optical phase data).", "Measured: resistivity 30 μΩ cm (fcc, 293 K).", "Measured: resistivity 30 μΩ cm (fcc, pyrolytic deposit)."], "structure": {"cell": {"a": 4.462}, "sites": [["Ta", "4a", 0, 0, 0], ["C", "4b", 0.5, 0.5, 0.5]], "relaxed_in": "r²SCAN", "starting_structure": "a measured one from the Crystallography Open Database"}, "ground_state": {"method": "r²SCAN", "program": "dft", "energy_above_hull_meV_per_atom": 0, "magnetic_order": "none"}, "notes_on_the_results": {"notes": ["The values aren't for the structure given, but for the one to which it relaxes again in PBEsol without spin–orbit coupling, where its volume is 1.5% smaller.", "In μΩ cm, the resistivity is 1207 times the transport coupling, λ_tr, over the square of the plasma energy in eV, times 0.88 for how fully 300 K excites the phonons, and times 0.97 for the rest: the current favours the states that scatter least, and the bands change within kT of the Fermi level. The rise with temperature and the value at 77 K are by Ziman's formula, which at 77 K lay 10 to 80% above the full Boltzmann equation in our tests.", "The mean free path isn't scaled to the converged plasma energy, and its convergence with the mesh for the Fermi surface wasn't checked. With an eighth of the points on the mesh for the Fermi surface, the resistivity comes out 1% lower, and the wire's differs by 1%. The full mesh's density of states is within 3% of the converged one. The phonons' own mesh wasn't refined. The phonons were calculated directly at none of the wavevectors that would double the primitive cell, so an instability there could be missed."]}, "run_times": {"this_property": ["PBEsol single point (2 atoms, 7×7×7 k-mesh): 1 s on 4 vCPUs (Intel Xeon).", "PBEsol relaxation, 2 runs (2 atoms): 3 s (16×16×16 k-mesh, 5 steps) and 4 s (21×21×21 k-mesh, 4 steps) on 4 vCPUs (Intel Xeon).", "PBEsol+SOC DFPT electron–phonon coupling with its ground state, Boltzmann resistivity and Eliashberg equations (2 atoms, 15×15×15 k-mesh, 5×5×5 q-mesh, 38×38×38 fine k- and q-mesh): 9.7 min on 60 vCPUs (AMD EPYC).", "Together these used 9.7 vCPU-hours."]}}